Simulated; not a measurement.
{"series": "SiF4* → SiF3* + F* on MnP-type RhSi(011)", "what_changes": "the layer that covers the face", "about": "These values are gathered from the members' own records, and the series may have further members that aren't given here. A pair of members is compared in the methods that have both. The methods disagree on it if two put it in opposite orders, each by more than any stated margin, and it's otherwise too close to tell if one is within that margin. Signs are counted likewise. A percentage is null where the mean size is within the margin. Agreement between methods doesn't show that they're right.", "quantities": [{"quantity": "the top above the free molecule, in eV", "methods_and_checks": ["Plane-wave PAW DFT. rev-vdW-DF2 made the structures and vibrations, from starts that learned potentials proposed, and r²SCAN+rVV10, optB88-vdW and RPBE are single points on those structures. optB88-vdW is close kin to rev-vdW-DF2, so their agreement shows little. RPBE has no dispersion, so it binds large fragments too weakly, to the slab and to each other. A star marks what is adsorbed. Energies are electronic, with no zero-point energy unless they say so. PET-MAD ran with D3 dispersion. A covered cell keeps its whole layer, and no barrier to getting through that is counted. Against 15 barriers of small molecules on Ru, Rh, Ir and NiAl, derived from measurements (three are those of functionals that match molecular beams, one of them RPBE), the mean absolute error was 0.41 eV (46% of the mean size) in rev-vdW-DF2, 0.50 (55%) in r²SCAN+rVV10, 0.35 (39%) in optB88-vdW and 0.16 (18%) in RPBE. On average rev-vdW-DF2 put the 7 from the gas 0.56 eV (77%) too low, the 5 splittings on the surface 0.29 eV (31%) too low and the 3 recombinations 0.28 eV (22%) too high. In rev-vdW-DF2, 29 differences between them of over 0.2 eV (0.87 on average) were 58% off, and 86% had the right sign. So rev-vdW-DF2 missed our pass mark (0.2 eV and 25%, with differences under 50% off and 85% right in sign). RPBE met it. Trends between faces are barely tested. No measured case had a halogen, a precursor or a large ligand, or was on Mo or a silicide. That check is of clean faces. Among spectators only two values were checked, water's binding among O on Ru and CO's barrier to burning among O on Rh (with 0.44 of a layer, against the measured 0.5), and the mean absolute error was 0.18 eV (20% of the mean size) in rev-vdW-DF2, 0.33 (37%) in r²SCAN+rVV10, 0.18 (21%) in optB88-vdW and 0.27 (30%) in RPBE. These are too few for a pass."], "members": [{"member": "none", "rev-vdW-DF2": 0.46, "r²SCAN+rVV10": 0.38, "optB88-vdW": 0.42, "RPBE": 1.14}, {"member": "Si*, 24 in the cell, or 15.2 a nm²", "rev-vdW-DF2": 0.58, "r²SCAN+rVV10": 0.56, "optB88-vdW": 0.53, "RPBE": 1.1}], "agreement": {"margin": 0.05, "all methods but RPBE": {"on_each_member's_sign": {"agree": 2, "disagree": 0}, "on_each_pair's_order": {"agree": 1, "disagree": 0}}, "all methods": {"on_each_member's_sign": {"agree": 2, "disagree": 0}, "on_each_pair's_order": {"agree": 0, "disagree": 0, "too_close_to_tell": 1}}, "r²SCAN+rVV10 against rev-vdW-DF2": {"on_each_member's_sign": {"agree": 2, "disagree": 0}, "on_each_pair's_order": {"agree": 1, "disagree": 0}, "mean_difference": -0.05, "mean_absolute_difference_as_percent_of_the_mean_size": 9.6, "mean_absolute_difference_in_changes_between_members_as_percent_of_their_mean_size": 50.0}, "optB88-vdW against rev-vdW-DF2": {"on_each_member's_sign": {"agree": 2, "disagree": 0}, "on_each_pair's_order": {"agree": 1, "disagree": 0}, "mean_difference": -0.045, "mean_absolute_difference_as_percent_of_the_mean_size": 8.7, "mean_absolute_difference_in_changes_between_members_as_percent_of_their_mean_size": 8.3}, "RPBE against rev-vdW-DF2": {"on_each_member's_sign": {"agree": 2, "disagree": 0}, "on_each_pair's_order": {"agree": 0, "disagree": 0, "too_close_to_tell": 1}, "mean_difference": 0.6, "mean_absolute_difference_as_percent_of_the_mean_size": 115.4, "mean_absolute_difference_in_changes_between_members_as_percent_of_their_mean_size": 133.3}}}]}